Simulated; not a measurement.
{"formula": "BiCuSF2", "space_group": "Cmcm", "property": "Seebeck coefficient against doping and temperature", "of": {"carriers": "electrons"}, "method": {"name": "Boltzmann equation at a constant relaxation time, on HSE06's bands with spin–orbit coupling, as our own script fitted them to its levels and r²SCAN's", "program": "The DFT code and BoltzTraP2 26.3.1", "known_error": "In our only tests with gaps over 1 eV in r²SCAN, on three oxides and TiCoSb, whose gaps reach 2.2 eV, it fell short of all 14 measured coefficients, typically by a third."}, "notes": ["BoltzTraP2 interpolated the bands from 150 k-points that symmetry leaves distinct, and misses further points near the edges by about 1 meV.", "Each mass is that of one parabolic band with as many electrons and the same conductivity or Seebeck coefficient.", "The values without an axis are for grains of all orientations side by side.", "While one sign of carrier conducts, the coefficient depends on how the relaxation time changes with energy, and not on its length. The second set of values has scattering in proportion to the density of states, which in doped crystals missed measurements by more, nearly always falling short, and sometimes had the wrong sign.", "Doping only moves the Fermi level in the static crystal's bands, which is crude at 10²¹ per cm³. Phonon drag and polarons are left out, and whether the crystal can be so doped or so heated isn't calculated.", "The remaining notes are on the crystal's structure and ground state.", "r²SCAN puts Cu's and Ag's filled d levels too high, so such a compound's gap is typically 1 to 2 eV too narrow, and can close.", "With spin–orbit coupling a gap in r²SCAN is usually too narrow, so it needn't be nearer the real one than the gap without."], "values": {"net_doping_per_cm3": [1e+18, 1e+19, 1e+20, 1e+21], "seebeck_coefficient_microvolt_per_K": {"300 K": [-441, -247, -90, -35], "600 K": [-540, -344, -167, -70], "900 K": [-610, -413, -229, -102]}, "seebeck_coefficient_with_scattering_by_density_of_states_microvolt_per_K": {"300 K": [-390, -200, -52, -3], "600 K": [-476, -280, -101, -3], "900 K": [-529, -332, -145, -13]}, "seebeck_coefficient_by_axis_microvolt_per_K": {"a": {"300 K": [-444, -251, -94, -42], "600 K": [-548, -352, -177, -80], "900 K": [-625, -428, -244, -113]}, "b": {"300 K": [-439, -246, -88, -32], "600 K": [-535, -339, -161, -65], "900 K": [-602, -405, -220, -97]}, "c": {"300 K": [-436, -243, -85, -3], "600 K": [-530, -333, -155, -27], "900 K": [-588, -391, -203, -62]}}, "conductivity_over_relaxation_time_1e18_per_ohm_m_s": {"300 K": [0.049, 0.49, 4.6, 34], "600 K": [0.046, 0.46, 4.3, 32], "900 K": [0.041, 0.41, 3.9, 29]}, "conductivity_over_relaxation_time_by_axis_1e18_per_ohm_m_s": {"a": {"300 K": [0.057, 0.57, 5.5, 51], "600 K": [0.055, 0.55, 5.4, 48], "900 K": [0.052, 0.52, 5.1, 44]}, "b": {"300 K": [0.075, 0.74, 6.8, 44], "600 K": [0.068, 0.68, 6.3, 42], "900 K": [0.06, 0.59, 5.6, 38]}, "c": {"300 K": [0.016, 0.16, 1.4, 7.3], "600 K": [0.014, 0.14, 1.3, 6.6], "900 K": [0.012, 0.12, 1.1, 6.0]}}, "fermi_level_above_the_conduction_band_bottom_eV": {"300 K": [-0.07, 0.0, 0.11, 0.38], "600 K": [-0.19, -0.07, 0.08, 0.36], "900 K": [-0.35, -0.17, 0.03, 0.33]}, "conductivity_mass_in_electron_masses": {"300 K": [0.57, 0.58, 0.61, 0.83], "600 K": [0.62, 0.62, 0.65, 0.88], "900 K": [0.68, 0.69, 0.72, 0.96]}, "seebeck_mass_in_electron_masses": {"300 K": [0.66, 0.66, 0.69, 1.2], "600 K": [0.72, 0.72, 0.77, 1.2], "900 K": [0.82, 0.83, 0.88, 1.2]}, "highest_power_factor_over_relaxation_time_1e10_W_per_m_K2_s": {"300 K": 4.4, "600 K": 16, "900 K": 31}, "doping_at_that_power_factor_per_cm3": {"300 K": 6e+20, "600 K": 8e+20, "900 K": 9e+20}, "seebeck_coefficient_at_that_power_factor_microvolt_per_K": {"300 K": -45, "600 K": -77, "900 K": -105}, "with_a_coefficient_of_at_least_100_microvolt_per_K": {"highest_power_factor_over_relaxation_time_1e10_W_per_m_K2_s": {"300 K": 3.9, "600 K": 15}, "doping_at_that_power_factor_per_cm3": {"300 K": 4e+19, "600 K": 4e+20}, "seebeck_coefficient_at_that_power_factor_microvolt_per_K": {"300 K": -136, "600 K": -101}}, "gap_of_these_bands_eV": 2.45}, "structure": {"cell": {"a": 3.864, "b": 12.629, "c": 7.251}, "sites": [["Bi", "4c", 0, 0.2607, 0.25], ["Cu", "4a", 0, 0, 0], ["S", "4c", 0, 0.913, 0.25], ["F", "8f", 0, 0.3142, 0.5604]], "relaxed_in": "r²SCAN", "starting_structure": "a calculated one from the Open Quantum Materials Database"}, "ground_state": {"method": "r²SCAN", "program": "dft", "energy_above_hull_meV_per_atom": 72, "magnetic_order": "none"}, "notes_on_the_results": {"notes": ["The bands are r²SCAN's, corrected by a fit to HSE06's own levels at 54 k-points. Near the edges the fit misses a point that is left out of it by about 9 meV, on average.", "The bands have a gap of 2.45 eV, against a gap of 1.58 eV in r²SCAN with spin–orbit coupling.", "Within 0.3 eV of their bottom, the conduction bands have minima at the zone-boundary point k = (0, 1, 0) (one valley) and at the zone-boundary point k = (0, 1, 0) (one valley, 0.22 eV higher). Here k is in the reciprocal axes of the conventional cell. Valleys with a barrier of under 15 meV between them count as one.", "The highest power factor is sought among the dopings of 10¹⁷ to 10²¹ per cm³ that give the coefficient the carriers' own sign, and leave the Fermi level within 0.5 eV of the gap. At 300 and 600 K its coefficient is under 100 μV/K in size, so the carriers' own conduction of heat would leave a poor thermoelectric."]}, "run_times": {"this_property": ["r²SCAN+SOC single point with band energies, 5 runs (10 atoms, 48 k-points): from 5 s (bands at 12 k-points) to 13 s (bands at 95 k-points) on 16 vCPUs (AMD EPYC), summing to 47 s.", "Gaussian-process model of a hybrid's correction to the bands, 4 runs: 2 s each on 4 vCPUs (AMD EPYC), summing to 8 s.", "HSE06+SOC single point with band energies, 3 runs (10 atoms, 36 k-points, light settings): from 49 s (bands at 12 k-points) to 60 s (bands at 18 k-points) on 16 vCPUs (AMD EPYC), summing to 2.6 min.", "BoltzTraP2, band interpolation and Boltzmann transport (10 atoms, 7 bands, 150 irreducible k-points): 6 s on 4 vCPUs (AMD EPYC).", "BoltzTraP2, band interpolation and search for valleys (10 atoms, 7 bands, 150 irreducible k-points): 4 s on 4 vCPUs (AMD EPYC).", "Together these used 56 vCPU-minutes."]}}